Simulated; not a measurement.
{"formula": "Dy4GaSbS9", "space_group": "Aea2", "property": "relaxed structure and ground state", "method": {"name": "PBEsol", "program": "our DFT code", "in_general": "The crystal is relaxed with density functional theory in our DFT code, a plane-wave PAW code, using PBEsol, a GGA functional, with spin. DFT starts from a learned potential's guess (PET-MAD or PET-OMat) where that lies near the starting structure, and from the starting structure too where the guess goes far. A few collinear magnetic orders are tried wherever a moment survives, and the relaxation keeps the starting symmetry unless such an order lowers it. All this is at 0 K, for perfectly ordered crystals, without zero-point energy, spin–orbit coupling, a Hubbard U or long-range dispersion forces.", "caveats": ["Holding 4f in the core can leave false steps in formation energy against La and Lu, which keep it in the valence. We haven't measured them in PBEsol. A frozen 4f shell overstates the lanthanides' contraction. In our r²SCAN tests against measured cells, insulators' volumes were typically 2% too large with Pr or Nd and 1 to 2% too small with Dy to Tm, against 0.5% too large with Y, La or Lu.", "Our PAW files hold the 4f electrons of Dy in the core, as those of a trivalent ion, so its 4f moments and levels are left out unless a method treats that shell by name."]}, "notes": ["Dy is calculated as trivalent, with its 4f electrons held in the core, so their moment and levels are left out. Its PAW file is pslibrary's, regenerated by Quantum ESPRESSO 7.5's atomic code with an added f projector that was set by agreement with VASP.", "Holding 4f in the core can leave false steps in formation energy against La and Lu, which keep it in the valence. We haven't measured them in PBEsol. A frozen 4f shell overstates the lanthanides' contraction. In our r²SCAN tests against measured cells, insulators' volumes were typically 2% too large with Pr or Nd and 1 to 2% too small with Dy to Tm, against 0.5% too large with Y, La or Lu."], "values": {"volume_Å3_per_atom": 21.04, "density_g_per_cm3": 5.95, "formation_energy_eV_per_atom": -1.612, "band_gap_eV": 2.09, "least_direct_gap_eV": 2.16, "magnetic_order_without_4f_moments": "none"}, "structure": {"cell": {"a": 13.343, "b": 13.609, "c": 13.902}, "sites": [["Dy", "8b", 0.1012, 0.1736, 0], ["Dy", "8b", 0.1032, 0.1085, 0.4525], ["Dy", "8b", 0.1844, 0.1664, 0.7193], ["Dy", "8b", 0.1851, 0.3911, 0.4921], ["Ga", "8b", 0.0912, 0.3948, 0.2279], ["Sb", "8b", 0.1132, 0.4162, 0.7613], ["S", "4a", 0, 0, 0.0084], ["S", "4a", 0, 0, 0.632], ["S", "8b", 0.0116, 0.1974, 0.8217], ["S", "8b", 0.0674, 0.2533, 0.5773], ["S", "8b", 0.0824, 0.0952, 0.2549], ["S", "8b", 0.1004, 0.4068, 0.9385], ["S", "8b", 0.1915, 0.301, 0.1319], ["S", "8b", 0.1976, 0.4893, 0.3178], ["S", "8b", 0.243, 0.2339, 0.3862], ["S", "8b", 0.2469, 0.0575, 0.0724]], "relaxed_in": "PBEsol", "starting_structure": "a measured one from the Crystallography Open Database", "before_relaxation": {"space_group": "Aea2", "cell": {"a": 13.476, "b": 13.81, "c": 14.011}, "sites": [["Dy", "8b", 0.1007, 0.1714, 0], ["Dy", "8b", 0.1037, 0.1111, 0.448], ["Dy", "8b", 0.183, 0.1655, 0.717], ["Dy", "8b", 0.1869, 0.3905, 0.4901], ["Ga", "8b", 0.0917, 0.3945, 0.2268], ["Sb", "8b", 0.113, 0.4199, 0.7597], ["S", "4a", 0, 0, 0.0085], ["S", "4a", 0, 0, 0.6344], ["S", "8b", 0.0104, 0.1956, 0.8212], ["S", "8b", 0.0681, 0.2534, 0.5738], ["S", "8b", 0.0818, 0.0944, 0.2499], ["S", "8b", 0.0991, 0.4103, 0.9335], ["S", "8b", 0.1902, 0.301, 0.1311], ["S", "8b", 0.1966, 0.4888, 0.3156], ["S", "8b", 0.2453, 0.2338, 0.3845], ["S", "8b", 0.2485, 0.0574, 0.0693]]}}, "measured": ["Measured at an unlisted temperature: a = 13.476 Å, b = 13.810 Å and c = 14.011 Å (Chen et al., Journal of the American Chemical Society, 2011; COD 4105843). The relaxed volume is 3.2% smaller. In the measured cell, the relaxed fractional coordinates put every atom within 0.07 Å of its measured place."], "notes_on_the_results": {"notes": ["Relaxed Dy₄GaSbS₉: space group Aea2, 60 atoms in the primitive cell, 21.04 Å³ per atom, 5.95 g/cm³", "Neighbours: Dy1 has 7 S (6 at 2.68 to 2.80 and 1 at 3.29 Å) [2 more S at 3.71 to 3.79 Å]. Dy2 has 7 S (6 at 2.67 to 2.77 and 1 at 3.21 Å) [2 more S at 3.55 to 3.63 Å]. Dy3 has 8 S (6 at 2.68 to 2.78 and 2 at 3.30 to 3.56 Å). Dy4 has 7 S at 2.66 to 2.97 Å [1 more S at 3.74 Å]. Ga has 4 S at 2.27 to 2.30 Å [GaS₄ tetrahedron, angles 106 to 112°]. Sb has 4 S (2 at 2.47, 1 at 2.62 and 1 at 2.82 Å) [SbS₄, all to one side, with angles of 79 to 157°; 2 more S at 3.38 to 3.44 Å]. S1 has 4 Dy (2 at 2.72 and 2 at 2.89 Å). S2 has 2 Ga at 2.30 Å (109° apart) and 4 Dy (2 at 3.21 and 2 at 3.56 Å). S3 has 1 Ga at 2.27 Å and 2 Dy at 2.74 and 2.77 Å. S4 and S9 have 4 Dy at 2.67 to 2.78 Å. S5 has 2 Sb at 2.47 and 2.62 Å and 2 Dy at 2.77 and 3.30 Å. S6 has 1 Sb at 2.47 Å and 4 Dy at 2.73 to 3.29 Å. S7 has 1 Ga at 2.28 Å and 3 Dy (1 at 2.75, 1 at 2.80 and 1 at 2.83 Å). S8 has 1 Ga at 2.29 Å, 2 Dy at 2.77 and 2.78 Å and 1 Sb at 2.82 Å. S10 has 4 Dy at 2.66 to 2.70 Å. The shortest Dy–Sb distance is 3.58 Å, Ga–Ga 3.76 Å, Dy–Ga 3.77 Å, Sb–Sb 3.79 Å, Dy–Dy 3.92 Å and Ga–Sb 3.98 Å.", "Formation energy: −1.612 eV per atom, from hcp Dy (space group P6_3/mmc), α-Ga (space group Cmce), rhombohedral Sb (space group R-3m) and orthorhombic S₈ (space group Fddd).", "Magnetism: no moments survive from a start with parallel spins. Dy's 4f moment is left out, since its 4f electrons are held in the core.", "Band gap (PBEsol): 2.09 eV, indirect, from a point near k = (0.33, 0, 0) to the zone-boundary point k = (0, 0, 1). The least direct gap is 2.16 eV, at a point near k = (0.22, 0, 0). Here k is in the reciprocal axes of the conventional cell."]}, "run_times": {"this_calculation": ["The learned potential PET-OMat, first guess at the structure, which DFT may not use (60 atoms): 9 s on 4 vCPUs (Intel Xeon).", "Our DFT code, PBEsol single point, 2 runs (60 atoms): 34 s (32 k-points) and 42 s (8 k-points, spin-polarised) on 16 vCPUs (AMD EPYC).", "Our DFT code, PBEsol relaxation (60 atoms, 8 k-points, 9 steps): 2.5 min on 16 vCPUs (AMD EPYC).", "Our DFT code, PBEsol single point with band energies, 2 runs (60 atoms, 8 k-points): 94 s (bands at 21 k-points) and 4.0 min (bands at 47 k-points) on 16 vCPUs (AMD EPYC).", "Together these used 2.5 vCPU-hours."]}}